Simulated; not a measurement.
{"formula": "KLiNd2Mo4O16", "space_group": "C2/c", "property": "electric field gradients and quadrupole couplings", "method": {"name": "r²SCAN", "program": "our DFT code", "known_error": "In our tests on 74 crystals, 83 quadrupole couplings of various elements lay typically 10% from the measured ones, and within 25% four times in five, though small ones can be far off."}, "notes": ["The gradients are for atoms at rest. Vzz is the tensor's principal value of largest size. A coupling is the size of eQVzz/h, for the isotope's tabulated quadrupole moment Q (Stone, IAEA, INDC(NDS)-0833, 2021). A site's number counts its element's sites in the structure's order.", "Any hyperfine field from the 4f moments of Nd is left out.", "The remaining notes are on the crystal's structure and ground state.", "Nd is calculated as trivalent, with its 4f electrons held in the core, so their moment and levels are left out. Its PAW file is pslibrary's, regenerated with an added f projector that was set by agreement with VASP.", "The gap in r²SCAN is usually too narrow, but the 4f levels that are left out, above all Pr's and Tb's, can really lie inside a wide gap, and make the real one narrower still."], "caution": "Some of these results are doubtful; see the notes after them.", "structure": {"cell": {"a": 5.319, "b": 12.883, "c": 19.481, "beta": 92.83}, "sites": [["K", "4e", 0, 0.0334, 0.25], ["Li", "4e", 0, 0.3129, 0.25], ["Nd", "8f", 0.0007, 0.1466, 0.4659], ["Mo", "8f", 0.0087, 0.2545, 0.6514], ["Mo", "8f", 0.0136, 0.4382, 0.0939], ["O", "8f", 0.1104, 0.4072, 0.3283], ["O", "8f", 0.1303, 0.1383, 0.8257], ["O", "8f", 0.1509, 0.3334, 0.0446], ["O", "8f", 0.1661, 0.2389, 0.57], ["O", "8f", 0.223, 0.4566, 0.6039], ["O", "8f", 0.2311, 0.2921, 0.7153], ["O", "8f", 0.2386, 0.3465, 0.8638], ["O", "8f", 0.246, 0.0193, 0.5396]], "relaxed_in": "r²SCAN", "starting_structure": "a calculated one from the Materials Project"}, "values": {"sites": {"K": {"Vzz_1e21_V_per_m2": -2.52, "asymmetry": 0.53, "isotope": "39K", "quadrupole_coupling_size_MHz": 3.67, "highest_NQR_line_MHz": 1.92}, "Li": {"Vzz_1e21_V_per_m2": 0.15, "asymmetry": 0.28, "Vzz_axis": "at 71° to its shortest bond (to O)", "isotope": "7Li", "quadrupole_coupling_size_MHz": 0.145, "highest_NQR_line_MHz": 0.074}, "Nd": {"Vzz_1e21_V_per_m2": null}, "Mo1": {"Vzz_1e21_V_per_m2": -4.23, "asymmetry": 0.85, "isotope": "95Mo", "quadrupole_coupling_size_MHz": 2.25, "highest_NQR_line_MHz": 0.61}, "Mo2": {"Vzz_1e21_V_per_m2": -6.96, "asymmetry": 0.97, "isotope": "95Mo", "quadrupole_coupling_size_MHz": 3.7, "highest_NQR_line_MHz": 0.985}, "O1": {"Vzz_1e21_V_per_m2": 1.98, "asymmetry": 0.51, "isotope": "17O", "quadrupole_coupling_size_MHz": 1.23, "highest_NQR_line_MHz": 0.352}, "O2": {"Vzz_1e21_V_per_m2": -2.41, "asymmetry": 0.73, "isotope": "17O", "quadrupole_coupling_size_MHz": 1.49, "highest_NQR_line_MHz": 0.412}, "O3": {"Vzz_1e21_V_per_m2": 3.63, "asymmetry": 0.27, "isotope": "17O", "quadrupole_coupling_size_MHz": 2.25, "highest_NQR_line_MHz": 0.665}, "O4": {"Vzz_1e21_V_per_m2": 3.37, "asymmetry": 0.25, "isotope": "17O", "quadrupole_coupling_size_MHz": 2.09, "highest_NQR_line_MHz": 0.618}, "O5": {"Vzz_1e21_V_per_m2": 2.81, "asymmetry": 0.96, "isotope": "17O", "quadrupole_coupling_size_MHz": 1.74, "highest_NQR_line_MHz": 0.462}, "O6": {"Vzz_1e21_V_per_m2": 1.95, "asymmetry": 0.93, "isotope": "17O", "quadrupole_coupling_size_MHz": 1.21, "highest_NQR_line_MHz": 0.323}, "O7": {"Vzz_1e21_V_per_m2": 2.65, "asymmetry": 0.89, "isotope": "17O", "quadrupole_coupling_size_MHz": 1.64, "highest_NQR_line_MHz": 0.441}, "O8": {"Vzz_1e21_V_per_m2": 3.3, "asymmetry": 0.77, "isotope": "17O", "quadrupole_coupling_size_MHz": 2.04, "highest_NQR_line_MHz": 0.562}}}, "ground_state": {"method": "r²SCAN", "program": "our DFT code", "energy_above_hull_meV_per_atom": 0, "magnetic_order_without_4f_moments": "none"}, "notes_on_the_results": {"notes": ["In 10²¹ V/m², Vzz comes out as −4.76 (asymmetry 0.27) at Nd. That isn't given as a value, since the 4f electrons are frozen as a round shell, which leaves out their own gradient.", "Where the asymmetry is near 1, Vzz's sign and axis say little."]}, "run_times": {"this_property": ["Our DFT code, r²SCAN single point with electric field gradients (48 atoms, 75 k-points): 37 s on 16 vCPUs (AMD EPYC)."]}}